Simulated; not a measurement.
{"formula": "Cs3Ce3YS8", "space_group": "R-3m", "property": "magnetic ground state among collinear orders", "method": {"name": "r²SCAN+rVV10", "program": "dft", "known_error": "On compounds of Ce, Yb and the actinides in our tests, it told rightly whether a magnet has a net moment or is an antiferromagnet in 29 of 41, and gave moments to 30 of 43 that have no magnetic order. Its competing phases and elements may have used any of our builds. Put on one zero, their energies agreed within 0.13 meV per atom in nine of ten, but about one magnetic run in fifty ended in another state."}, "notes": ["The moments are spins alone, and a site's is that within a sphere whose radius is about 0.4 of its atom's shortest bond.", "The polarisation is averaged over about 0.1 eV.", "r²SCAN leaves the 4f electron of trivalent Ce at the Fermi level, which can make an insulator a metal. A partly filled 4f shell has several states in r²SCAN, and a calculation can end in one that is up to 0.1 eV per atom above the lowest.", "r²SCAN+rVV10 can give a metal moments that are too large, or that the real one lacks, and can choose the wrong order.", "The moment on Ce is the spin alone, without the orbital moment, which opposes the spin and is usually larger."], "caution": "Some of these results are doubtful; see the notes after them.", "structure": {"cell": {"a": 8.274, "c": 24.319}, "sites": [["Cs", "9d", 0.5, 0, 0.5], ["Ce", "9e", 0.5, 0, 0], ["Y", "3a", 0, 0, 0], ["S", "6c", 0, 0, 0.2717], ["S", "18h", 0.1642, 0.8358, 0.0598]], "relaxed_in": "r²SCAN+rVV10", "starting_structure": "a calculated one from the Alexandria database"}, "values": {"magnetic_order": "ferromagnetic", "kind_of_order_is_decided_in_this_method": false, "net_moment_μB_per_formula_unit": 2.0, "magnetisation_T": 0.048, "site_moments_μB": {"Ce": 0.71}, "spin_polarisation_at_fermi_level_percent": 100, "whole_band_gap_of_the_insulating_spin_eV": 2.71, "list_of_orders": [{"order": "spins opposed in none of the Ce–Ce pairs at 4.14 Å and all at 8.45 Å", "energy_meV_per_magnetic_atom": -65}, {"order": "spins opposed in 2/3 of the Ce–Ce pairs at 4.14 Å and 2/3 at 8.45 Å", "energy_meV_per_magnetic_atom": -62}, {"order": "parallel spins", "energy_meV_per_magnetic_atom": 0}, {"order": "spins opposed in 2/3 of the Ce–Ce pairs at 4.14 Å and 1/3 at 8.45 Å", "energy_meV_per_magnetic_atom": 2.9}]}, "ground_state": {"method": "r²SCAN+rVV10", "program": "dft", "energy_above_hull_meV_per_atom": 9}, "notes_on_the_results": {"notes": ["By their coarse meshes of k-points, the list's energies can be several meV off.", "The magnetic order is undecided, since the lowest states are too close to rank with confidence. One of them has opposed spins and no net moment, and the values are for another.", "This is the lowest state found from five collinear starts. The list's distances and energies, per Ce, are from rougher runs with fewer k-points, on the structure relaxed from parallel spins. With the full k-points, and relaxed only where that promised a gain, the best other state lies within 0.1 meV per Ce of it. The list leaves out the state without moments, which lies at +256.", "The rougher runs and the final ones disagree by far more than their k-points explain, so they probably reached different fillings of the orbitals. So the differences from parallel spins in the list aren't couplings of the spins, and the order is in doubt.", "The ground state's Fermi level lies less than 0.1 eV above a gap of about 1.3 eV, with 2 electrons between them for every 15 atoms, and less than 0.1 eV below a gap of about 0.7 eV, with 1 hole between them for every 15 atoms. It is a half-metal, with its gap in the minority spin."]}}